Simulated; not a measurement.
{"formula": "LaSc5Zn4", "space_group": "P4/mmm", "property": "vacancy", "of": {"defect": "La vacancy", "charge": 0}, "method": {"name": "r²SCAN supercell, relaxed in a fixed cell", "program": "dft", "known_error": "In 25 pure metals the vacancy's energy was 0.3 eV from the measured one on average and up to 1.1 eV off; no alloy or metallic compound was checked, and of magnetic compounds only two oxides, whose O vacancies were 0.3 and 0.9 eV too high."}, "notes": ["It is in a supercell of 80 atoms that repeats every 9.5 Å."], "caution": "Some of these results are doubtful; see the notes after them.", "values": {"formation_energy_with_its_atom_put_in_its_element_eV": 1.55, "the_same_with_no_atom_moved_eV": 1.79, "element_as": "double hcp La (space group P6_3/mmc)", "change_of_net_moment_muB": 0.0}, "structure": {"cell": {"a": 3.35, "c": 18.63}, "sites": [["La", "1a", 0, 0, 0], ["Sc", "1d", 0.5, 0.5, 0.5], ["Sc", "2h", 0.5, 0.5, 0.1457], ["Sc", "2h", 0.5, 0.5, 0.3223], ["Zn", "2g", 0, 0, 0.2327], ["Zn", "2g", 0, 0, 0.4105]], "relaxed_in": "r²SCAN", "starting_structure": "a calculated one from the Alexandria database"}, "ground_state": {"method": "r²SCAN", "program": "dft", "energy_above_hull_meV_per_atom": 32, "magnetic_order": "none"}, "notes_on_the_results": {"notes": ["The energy with no atom moved is rough, since it adds the gain by relaxing as found on the relaxation's coarser k-points.", "Relaxing moves the nearest atoms: 4 La by 0.31 Å inwards; 8 Sc by 0.07 Å outwards.", "The final run's finer k-points lowered the vacancy's energy by 0.09 eV, which is included. A learned potential (PET-OMat) gave DFT its first guess, and found no other low minimum by pushing the atoms around this vacancy. From the undistorted crystal, DFT reached the same energy.", "The crystal lies above a mixture that has elemental La, so La's chemical potential in it may be above the element's, which would raise the energy by as much."]}, "run_times": {"this_property": ["The learned potential PET-OMat, relaxations of a supercell with a vacancy (79 atoms, 1 defect position): 34 s on 16 vCPUs (Intel Xeon).", "r²SCAN relaxation in a fixed cell, 3 runs (8 k-points): from 22 s (80 atoms, 4 steps) to 39 s (79 atoms, 7 steps) on 16 vCPUs (AMD EPYC), summing to 94 s.", "r²SCAN single point, 6 runs (79 atoms): from 18 s (8 k-points) to 3.0 min (100 k-points) on 16 vCPUs, summing to 9.9 min.", "r²SCAN single point, 2 runs (10 atoms): 7 s (64 k-points) and 23 s (800 k-points) on 4 vCPUs (AMD EPYC).", "Together these used 3.3 vCPU-hours.", "Its runs, timed or not, include those on the perfect crystal, but not any shared ones behind its element's energy."]}}